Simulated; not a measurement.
{"formula": "YMoO4", "space_group": "C2/c", "property": "magnetic ordering temperature, exchange couplings and magnons", "method": {"name": "r²SCAN+U (U = 2.7 eV on Mo) fit to collinear orders' energies, with a classical Monte Carlo", "program": "The DFT code and UppASD 6.0.2", "known_error": "On oxides and fluorides with a U it was mostly too low, and came within a quarter of the measured ordering temperature for 7 of 9 in our first test but only 1 of 11 in a second, where it gave 0.1 to 2 times the measured one, and it was far too high for a ferromagnetic iodide."}, "notes": ["These values belong to the calculated collinear order, which may well not be the real one, and another order would have others.", "The couplings are from the energies of collinear orders, with the relaxed crystal held. 19 runs were made, in cells of up to 24 atoms. The k-meshes have 32 to 75 points.", "The model leaves out anisotropy, which can hold a collinear order against a small gain.", "The Curie–Weiss temperature is much rougher than an ordering temperature, and can have the wrong sign where couplings compete.", "A coupling's neighbours are the number of such pairs that an atom of its first site has, on average.", "With the same couplings, quantum spins S would have mean-field and Curie–Weiss temperatures (S + 1)/S times as large as these classical ones.", "With a U the couplings and magnons may still be too strong. Classical spins order too low, which can hide that in the temperature.", "The remaining notes are on the crystal's structure and ground state.", "The gap in r²SCAN+U may be too narrow, but a U on Mo or W can also open a gap in a crystal that is really a metal.", "r²SCAN+U can choose the wrong magnetic order, or give one to a crystal that really has none.", "A U can give moments to a compound with one d electron that really has none, as it does the metal SrVO₃, and VO₂, whose ions really pair."], "caution": "Some of these results are doubtful; see the notes after them.", "values": {"neel_temperature_K": null, "mean_field_temperature_K": null, "curie_weiss_temperature_K": -10, "model_keeps_the_order": false, "magnon_bandwidth_meV": null, "mean_spins_with_what_they_induce_μB": {"Mo": 1.0}, "chief_couplings": [{"pair": "Mo–Mo", "distance_Å": 3.36, "neighbours": 2, "spins": "half opposed", "J_meV": -0.09}, {"pair": "Mo–Mo", "distance_Å": 4.22, "neighbours": 2, "spins": "parallel", "J_meV": -0.25}, {"pair": "Mo–Mo", "distance_Å": 5.06, "neighbours": 2, "spins": "opposed", "J_meV": -0.49}, {"pair": "Mo–Mo", "distance_Å": 5.28, "neighbours": 2, "spins": "parallel", "J_meV": -0.08}, {"pair": "Mo–Mo", "distance_Å": 6.05, "neighbours": 2, "spins": "half opposed", "J_meV": 0.14}, {"pair": "Mo–Mo", "distance_Å": 6.39, "neighbours": 2, "spins": "opposed", "J_meV": -0.31}, {"pair": "Mo–Mo", "distance_Å": 6.51, "neighbours": 4, "spins": "half opposed", "J_meV": 0.0}, {"pair": "Mo–Mo", "distance_Å": 6.7, "neighbours": 4, "spins": "half opposed", "J_meV": 0.01}, {"pair": "Mo–Mo", "distance_Å": 6.96, "neighbours": 2, "spins": "opposed", "J_meV": -0.27}]}, "structure": {"cell": {"a": 6.959, "b": 10.999, "c": 5.062, "beta": 131}, "sites": [["Y", "4e", 0, 0.1317, 0.25], ["Mo", "4e", 0, 0.6005, 0.25], ["O", "8f", 0.1472, 0.2936, 0.6431], ["O", "8f", 0.2421, 0.4663, 0.2065]], "relaxed_in": "r²SCAN+U (U = 2.7 eV on Mo)", "starting_structure": "a calculated one from the Alexandria database"}, "ground_state": {"method": "r²SCAN+U", "program": "dft", "energy_above_hull_meV_per_atom": 0, "magnetic_order": "antiferromagnetic"}, "notes_on_the_results": {"notes": ["They are fitted to E = −Σ J e·e over pairs of unit vectors, so a positive J favours parallel spins. There are 9 couplings, out to 7.0 Å, which take in those of longer bonds. The fit has no separate term for 2 bonds within that reach. The fit misses the energies by 0.00 meV per spin, where those energies span 2.2 meV per spin.", "All of one atom's couplings add up to: Mo +1.48 meV. In such a sum each counts as positive where it favours this order. In the model, parallel spins lie 2.1 meV per spin above this order, with the structure held.", "Cooled in UppASD, the model ends in a spiral or canted state, 0.09 meV per spin below this order. That gain is 11.1% of the cooled state's energy. In that state the Mo–Mo pairs at 6.05 Å that are opposed in this order have a mean cosine of +0.87, and the Mo–Mo pairs at 6.96 Å that are opposed in this order have a mean cosine of −0.71.", "In a classical Monte Carlo (UppASD) the cooled state orders at 3.7 K, against 6.4 K in mean field. Since that state isn't the collinear order that was calculated, neither of its temperatures is given as a value.", "The remaining notes are on the crystal's structure and ground state.", "A U works against bonds between atoms of Mo or W, and favours moments in their place: in our tests with r²SCAN, it removed the pairs of MoO₂'s measured structure, and took the real La₂Mo₂O₇ from 9 to 67 meV per atom above the hull. Here such atoms have moments and lie near enough to bond, so those moments, the structure and any gap may be false, and the crystal may seem more stable than it is."]}, "run_times": {"this_property": ["r²SCAN+U single point, 15 runs (24 atoms, spin-polarised): from 6 s (32 k-points) to 45 s (40 k-points) on 16 vCPUs, summing to 5.5 min.", "r²SCAN+U single point, 4 runs (spin-polarised): from 21 s (12 atoms, 75 k-points) to 2.1 min (24 atoms, 36 k-points) on 4 vCPUs, summing to 4.9 min.", "UppASD, classical Heisenberg Monte Carlo temperature scan with the model's ground state (4 spins and 44 couplings per cell, supercells of some thousands of spins): 24 s on 16 vCPUs (AMD EPYC).", "Together these used 1.9 vCPU-hours."]}}